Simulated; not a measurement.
{"material": "amorphous Hf₀.₈Si₀.₂O₂ on InGaAs₂", "family": "amorphous insulators on silicon, germanium and other cubic channels", "design": {"channel": "InGaAs2", "host": "Hf", "guest": "Si", "share": 0.2, "nitrogen": 0}, "what": "one periodic stack of amorphous Hf₀.₈Si₀.₂O₂ and InGaAs₂(001), with two interfaces", "formula": "Ga24Hf36In24As40O102Si9", "method": "A stack is periodic, with two abrupt interfaces on InGaAs₂(001), and has no native oxide, interlayer, hydrogen or fixed charge. Both of the channel's faces end in Ga and In. The insulator has just enough extra anions to take the electrons of the faces' cut bonds. The channel is an unstrained, ordered cell of eight atoms, and not a random alloy. The insulator was melted and quenched between the faces by the learned potential PET-MAD, with every mass set to 25 u, under restraints that keep the channel whole, its back bonds free of anions, the anions apart and the film unpolarised. Then r²SCAN relaxed it for up to about eight steps at one k-point, with the channel's inner planes held, and lined up the two sides by the potentials at their atoms. The insulator's edges are medians over 6 cells of the glass alone, which PET-MAD quenched and r²SCAN relaxed. They are from PBE0 with 1/ε∞ of exact exchange, in one snapshot of PET-MAD's zero-point and 300 K vibrations. The channel's edges are HSE06's at r²SCAN's lattice, with the valence edge raised as spin–orbit coupling raises r²SCAN's. The code is our DFT code, but for the channel's lattice and spin–orbit shift and the glass's ε∞, which are VASP's.", "check_against_measurements": {"summary": "This method failed its check, against internal photoemission from one group on 12 channels and photoemission from seven groups on silicon. Between channels, a change in the insulator's conduction edge over the channel's valence edge was 0.68 eV off (root mean square), where 0.5 was allowed and predicting no change gives 0.70. A change of insulator was 0.69 eV off for electrons, against 0.64, and 0.87 for holes, against 0.92. Without silica, both were about twice as far off as predicting no change. Against internal photoemission, the conduction edges of insulators other than silica lay 0.5 eV too low on silicon, on average, and 0.5 eV too high on germanium. Barriers for holes were 0.7 eV too high on average, and Al₂O₃'s and HfO₂'s on silicon 0.9 to 2.3 eV too high. Nine of the alloy channels weren't compared, SiGe among them. The channel's gap, which the barrier for electrons subtracts, is unchecked, as are the density, the permittivity and the bonds.", "properties": {}}, "caveats": ["The potential feels no long-range field, and it sets where the ions near the interface end up, and so the interface's dipole. Melting eight pairs again in r²SCAN moved their mean barriers by up to 0.7 eV, and the standard errors leave that out.", "A stack has a gap if r²SCAN gives it over 0.3 eV at its one k-point. The others are averaged in, and the mean is unsound if they are the majority.", "By our own rule, a cell is partly crystallised if its cations' strongest Bragg peak is over half a perfect crystal's. Glassy ones have 0.15 to 0.4 of it, and some lie between.", "The hybrid's gaps of these glasses can miss those of real films by about 2 eV either way. Silica's is 9.9 eV against a measured 8.9 (Afanas'ev and Stesmans, 2000)."], "against_photoemission": "This very pair wasn't compared. In the check's HfO₂ on InGaAs₂, the insulator's conduction edge over the channel's valence edge is within 0.1 eV of one group's measured value, and the barrier for holes is 0.55 eV above what follows from that group's gap of the insulator. This design may miss by another amount.", "this_stack": {"electron_barrier_ev": 3.322, "hole_barrier_ev": 2.756, "r2scan_gap_at_one_k_point_ev": 1.203}, "mean_of_all_stacks": {"electron_barrier_ev": 3.099, "hole_barrier_ev": 2.979, "percent_with_a_gap": 100.0}, "partly_crystallised": false, "strongest_bragg_peak_of_the_cations": 0.166, "mean_atom_of_the_channel_faces": {"bonds_to_insulator_anions": 2.188, "bonds_to_insulator_cations": 0.0, "bonds_along_the_face": 0.0, "share_with_under_four_bonds": 0.062}, "largest_force_left_ev_angstrom": 0.505, "quench_ps": 13.8, "structure_from_learned_potential": {"lattice_angstrom": [[11.782, 0.0, 0.0], [0.0, 11.782, 0.0], [0.0, 0.0, 32.049]], "sites_fractional": [["Ga", 0.0208, 0.0138, 0.4447], ["In", 0.2578, 0.2498, 0.4543], ["Ga", 0.0014, 0.4808, 0.4536], ["In", 0.1831, 0.7112, 0.4705], ["Ga", 0.5115, 0.0099, 0.4625], ["In", 0.754, 0.2595, 0.4586], ["Ga", 0.4752, 0.5054, 0.4586], ["In", 0.7124, 0.7144, 0.4614], ["As", 0.1176, 0.3661, 0.4077], ["As", 0.3973, 0.1253, 0.4136], ["As", 0.1193, 0.8611, 0.4109], ["As", 0.3649, 0.6392, 0.4172], ["As", 0.607, 0.3798, 0.4164], ["As", 0.8773, 0.1282, 0.4104], ["As", 0.6112, 0.87, 0.4164], ["As", 0.8819, 0.6228, 0.4171], ["Ga", 0.9971, 0.2471, 0.3649], ["In", 0.2545, 0.0, 0.3686], ["Ga", 0.9951, 0.7459, 0.3668], ["In", 0.2523, 0.5039, 0.3677], ["Ga", 0.5034, 0.2523, 0.3674], ["In", 0.7439, 0.9928, 0.3678], ["Ga", 0.492, 0.7509, 0.3693], ["In", 0.7488, 0.4988, 0.3686], ["As", 0.1151, 0.125, 0.3217], ["As", 0.385, 0.375, 0.3217], ["As", 0.1151, 0.625, 0.3217], ["As", 0.385, 0.875, 0.3217], ["As", 0.6151, 0.125, 0.3217], ["As", 0.885, 0.375, 0.3217], ["As", 0.6151, 0.625, 0.3217], ["As", 0.885, 0.875, 0.3217], ["Ga", 0.0, 0.0, 0.2757], ["In", 0.25, 0.25, 0.2757], ["Ga", 0.0, 0.5, 0.2757], ["In", 0.25, 0.75, 0.2757], ["Ga", 0.5, 0.0, 0.2757], ["In", 0.75, 0.25, 0.2757], ["Ga", 0.5, 0.5, 0.2757], ["In", 0.75, 0.75, 0.2757], ["As", 0.1151, 0.375, 0.2298], ["As", 0.385, 0.125, 0.2298], ["As", 0.1151, 0.875, 0.2298], ["As", 0.385, 0.625, 0.2298], ["As", 0.6151, 0.375, 0.2298], ["As", 0.885, 0.125, 0.2298], ["As", 0.6151, 0.875, 0.2298], ["As", 0.885, 0.625, 0.2298], ["Ga", 0.0, 0.25, 0.1838], ["In", 0.25, 0.0, 0.1838], ["Ga", 0.0, 0.75, 0.1838], ["In", 0.25, 0.5, 0.1838], ["Ga", 0.5, 0.25, 0.1838], ["In", 0.75, 0.0, 0.1838], ["Ga", 0.5, 0.75, 0.1838], ["In", 0.75, 0.5, 0.1838], ["As", 0.1151, 0.125, 0.1379], ["As", 0.385, 0.375, 0.1379], ["As", 0.1151, 0.625, 0.1379], ["As", 0.385, 0.875, 0.1379], ["As", 0.6151, 0.125, 0.1379], ["As", 0.885, 0.375, 0.1379], ["As", 0.6151, 0.625, 0.1379], ["As", 0.885, 0.875, 0.1379], ["Ga", 0.0007, 0.003, 0.0917], ["In", 0.2517, 0.2463, 0.0953], ["Ga", 0.0039, 0.4962, 0.09], ["In", 0.2521, 0.7491, 0.0919], ["Ga", 0.4995, 0.0014, 0.0925], ["In", 0.7462, 0.2585, 0.0914], ["Ga", 0.5092, 0.5008, 0.0907], ["In", 0.7472, 0.7476, 0.0873], ["As", 0.1328, 0.3705, 0.0476], ["As", 0.3881, 0.1316, 0.0486], ["As", 0.1281, 0.8865, 0.047], ["As", 0.397, 0.6302, 0.0473], ["As", 0.6316, 0.3887, 0.0395], ["As", 0.8852, 0.1363, 0.047], ["As", 0.6039, 0.8845, 0.042], ["As", 0.8827, 0.6083, 0.0401], ["Ga", 0.0335, 0.2262, 0.0033], ["In", 0.2547, 0.0255, 0.9958], ["Ga", 0.9821, 0.7741, 0.0115], ["In", 0.2867, 0.4903, 0.0015], ["Ga", 0.4955, 0.2676, 0.0035], ["In", 0.7449, 0.0166, 0.0008], ["Ga", 0.4805, 0.7639, 0.9948], ["In", 0.7929, 0.4512, 0.975], ["O", 0.245, 0.3208, 0.8061], ["Hf", 0.9109, 0.3179, 0.8351], ["Hf", 0.5627, 0.819, 0.9006], ["O", 0.3423, 0.7905, 0.9648], ["Hf", 0.5307, 0.6267, 0.5497], ["Hf", 0.9676, 0.9445, 0.9417], ["Hf", 0.3049, 0.6163, 0.6217], ["O", 0.6371, 0.5086, 0.6427], ["O", 0.587, 0.7463, 0.9542], ["O", 0.251, 0.1419, 0.8628], ["O", 0.6599, 0.1667, 0.8944], ["O", 0.7991, 0.287, 0.947], ["Si", 0.4521, 0.323, 0.6925], ["O", 0.0752, 0.5708, 0.7344], ["O", 0.7071, 0.0191, 0.5581], ["O", 0.7629, 0.2299, 0.5239], ["Hf", 0.796, 0.9453, 0.7588], ["Hf", 0.729, 0.8524, 0.5638], ["Si", 0.3181, 0.7014, 0.9267], ["O", 0.9856, 0.1891, 0.5542], ["O", 0.4305, 0.2763, 0.8856], ["Si", 0.787, 0.1803, 0.9153], ["Hf", 0.1692, 0.4181, 0.8493], ["Hf", 0.738, 0.4076, 0.6757], ["O", 0.4715, 0.65, 0.6112], ["O", 0.3346, 0.4948, 0.8615], ["Hf", 0.5764, 0.3438, 0.6006], ["Hf", 0.3074, 0.6636, 0.8375], ["Hf", 0.4387, 0.6137, 0.7296], ["O", 0.4056, 0.3702, 0.9728], ["O", 0.8647, 0.1701, 0.8714], ["O", 0.9225, 0.6622, 0.8519], ["O", 0.826, 0.0616, 0.9414], ["O", 0.0643, 0.9232, 0.6385], ["O", 0.8439, 0.5829, 0.9298], ["O", 0.5736, 0.8276, 0.5358], ["Hf", 0.0825, 0.9555, 0.7007], ["O", 0.5783, 0.5292, 0.7434], ["O", 0.5477, 0.745, 0.7576], ["O", 0.0585, 0.7733, 0.7875], ["O", 0.709, 0.2919, 0.6347], ["O", 0.917, 0.8394, 0.8978], ["Hf", 0.6984, 0.6445, 0.7643], ["Si", 0.1628, 0.8639, 0.7886], ["O", 0.9326, 0.9805, 0.7247], ["O", 0.1805, 0.0101, 0.5646], ["O", 0.9691, 0.7619, 0.687], ["O", 0.0451, 0.7611, 0.5078], ["O", 0.399, 0.1976, 0.7004], ["Hf", 0.922, 0.6114, 0.7058], ["O", 0.4535, 0.3426, 0.6419], ["O", 0.9143, 0.8712, 0.5676], ["O", 0.8837, 0.8952, 0.9937], ["Si", 0.6607, 0.1348, 0.5365], ["Si", 0.4349, 0.8532, 0.5347], ["Hf", 0.8016, 0.8246, 0.8509], ["O", 0.1536, 0.5008, 0.6455], ["O", 0.5273, 0.7499, 0.6825], ["O", 0.1451, 0.3364, 0.7235], ["O", 0.7667, 0.8142, 0.6266], ["O", 0.2865, 0.5178, 0.5712], ["O", 0.4907, 0.0882, 0.8482], ["O", 0.312, 0.6193, 0.6859], ["O", 0.3881, 0.7223, 0.5278], ["Hf", 0.0002, 0.4967, 0.6105], ["Hf", 0.4227, 0.4316, 0.911], ["Hf", 0.163, 0.1788, 0.9124], ["O", 0.6822, 0.8912, 0.7164], ["Hf", 0.6458, 0.3787, 0.7714], ["O", 0.9998, 0.189, 0.7938], ["O", 0.3537, 0.5746, 0.9435], ["O", 0.7602, 0.7947, 0.789], ["O", 0.1276, 0.5198, 0.9712], ["Hf", 0.3348, 0.051, 0.7176], ["O", 0.0447, 0.3067, 0.9521], ["O", 0.7806, 0.4007, 0.7357], ["O", 0.5588, 0.1632, 0.9687], ["O", 0.6855, 0.5241, 0.8115], ["O", 0.8315, 0.4169, 0.8723], ["O", 0.7456, 0.6415, 0.6982], ["O", 0.6836, 0.7056, 0.8696], ["Si", 0.5552, 0.8439, 0.7204], ["O", 0.9753, 0.6564, 0.6046], ["O", 0.0655, 0.2729, 0.8664], ["O", 0.6808, 0.9208, 0.8714], ["O", 0.9057, 0.4791, 0.6657], ["O", 0.2715, 0.9806, 0.665], ["O", 0.0181, 0.4359, 0.8111], ["O", 0.8582, 0.4254, 0.5873], ["Hf", 0.6446, 0.1504, 0.829], ["O", 0.8692, 0.6114, 0.7646], ["Hf", 0.1991, 0.4833, 0.7052], ["O", 0.7512, 0.2827, 0.809], ["O", 0.5835, 0.3312, 0.7104], ["O", 0.1618, 0.584, 0.8272], ["Hf", 0.9921, 0.6596, 0.9106], ["O", 0.355, 0.4264, 0.4843], ["O", 0.3105, 0.1168, 0.9423], ["O", 0.5848, 0.4786, 0.9031], ["O", 0.0367, 0.7769, 0.9564], ["O", 0.2674, 0.8144, 0.8149], ["O", 0.615, 0.1059, 0.4887], ["O", 0.2084, 0.2633, 0.5187], ["Hf", 0.2441, 0.9166, 0.6096], ["O", 0.5335, 0.2639, 0.8001], ["Hf", 0.48, 0.1197, 0.9163], ["Hf", 0.9072, 0.3299, 0.5421], ["O", 0.4097, 0.9387, 0.4961], ["Hf", 0.2189, 0.438, 0.5253], ["O", 0.0543, 0.4961, 0.8979], ["O", 0.1994, 0.8893, 0.7397], ["O", 0.3758, 0.4285, 0.7135], ["O", 0.0558, 0.0415, 0.8978], ["O", 0.6743, 0.6806, 0.5782], ["Si", 0.1077, 0.4241, 0.937], ["O", 0.8817, 0.9594, 0.8191], ["O", 0.2192, 0.7506, 0.6106], ["O", 0.5724, 0.2048, 0.5648], ["Hf", 0.0131, 0.6136, 0.7995], ["O", 0.1288, 0.5405, 0.4846], ["O", 0.061, 0.4207, 0.5568], ["O", 0.6955, 0.0585, 0.7823], ["O", 0.4605, 0.9404, 0.7248], ["O", 0.1334, 0.1093, 0.4646], ["O", 0.3043, 0.1256, 0.7748], ["O", 0.391, 0.9038, 0.5786], ["O", 0.9832, 0.9781, 0.5007], ["Hf", 0.7208, 0.5388, 0.876], ["Hf", 0.1511, 0.2164, 0.7646], ["O", 0.2203, 0.364, 0.9139], ["O", 0.0933, 0.0963, 0.9738], ["O", 0.5481, 0.4635, 0.5587], ["Si", 0.9491, 0.8511, 0.5184], ["O", 0.5852, 0.6019, 0.487], ["O", 0.2023, 0.6986, 0.8991], ["O", 0.9015, 0.3849, 0.4823], ["O", 0.8136, 0.8112, 0.5066], ["O", 0.1185, 0.9842, 0.8075], ["O", 0.4129, 0.7273, 0.8868], ["O", 0.1509, 0.1034, 0.7163], ["Hf", 0.1113, 0.1156, 0.5275], ["Hf", 0.9423, 0.8064, 0.6272], ["Hf", 0.0006, 0.0648, 0.8379], ["O", 0.4935, 0.9564, 0.9228], ["Hf", 0.6415, 0.6763, 0.6423], ["Hf", 0.374, 0.2023, 0.827], ["O", 0.3571, 0.6122, 0.7804]]}, "structure_after_r2scan": {"lattice_angstrom": [[11.782, 0.0, 0.0], [0.0, 11.782, 0.0], [0.0, 0.0, 32.049]], "sites_fractional": [["Ga", 0.0134, 0.0051, 0.447], ["In", 0.2453, 0.2382, 0.4541], ["Ga", 0.0035, 0.4881, 0.4543], ["In", 0.1981, 0.7166, 0.4797], ["Ga", 0.5045, 0.009, 0.4611], ["In", 0.7325, 0.2384, 0.4578], ["Ga", 0.4691, 0.5047, 0.456], ["In", 0.707, 0.7079, 0.46], ["As", 0.116, 0.3673, 0.4087], ["As", 0.3919, 0.1243, 0.4126], ["As", 0.1202, 0.8539, 0.4153], ["As", 0.3613, 0.6424, 0.4165], ["As", 0.603, 0.3768, 0.4163], ["As", 0.8761, 0.1261, 0.4114], ["As", 0.6068, 0.8676, 0.4166], ["As", 0.8804, 0.6239, 0.4167], ["Ga", 0.9962, 0.2471, 0.3656], ["In", 0.2484, 0.9936, 0.3695], ["Ga", 0.9967, 0.7471, 0.3676], ["In", 0.2523, 0.5035, 0.3679], ["Ga", 0.5005, 0.2512, 0.3666], ["In", 0.743, 0.9911, 0.3683], ["Ga", 0.4901, 0.7469, 0.3687], ["In", 0.7479, 0.4963, 0.369], ["As", 0.1151, 0.125, 0.3217], ["As", 0.385, 0.375, 0.3217], ["As", 0.1151, 0.625, 0.3217], ["As", 0.385, 0.875, 0.3217], ["As", 0.6151, 0.125, 0.3217], ["As", 0.885, 0.375, 0.3217], ["As", 0.6151, 0.625, 0.3217], ["As", 0.885, 0.875, 0.3217], ["Ga", 0.0, 0.0, 0.2757], ["In", 0.25, 0.25, 0.2757], ["Ga", 0.0, 0.5, 0.2757], ["In", 0.25, 0.75, 0.2757], ["Ga", 0.5, 0.0, 0.2757], ["In", 0.75, 0.25, 0.2757], ["Ga", 0.5, 0.5, 0.2757], ["In", 0.75, 0.75, 0.2757], ["As", 0.1151, 0.375, 0.2298], ["As", 0.385, 0.125, 0.2298], ["As", 0.1151, 0.875, 0.2298], ["As", 0.385, 0.625, 0.2298], ["As", 0.6151, 0.375, 0.2298], ["As", 0.885, 0.125, 0.2298], ["As", 0.6151, 0.875, 0.2298], ["As", 0.885, 0.625, 0.2298], ["Ga", 0.0, 0.25, 0.1838], ["In", 0.25, 0.0, 0.1838], ["Ga", 0.0, 0.75, 0.1838], ["In", 0.25, 0.5, 0.1838], ["Ga", 0.5, 0.25, 0.1838], ["In", 0.75, 0.0, 0.1838], ["Ga", 0.5, 0.75, 0.1838], ["In", 0.75, 0.5, 0.1838], ["As", 0.1151, 0.125, 0.1379], ["As", 0.385, 0.375, 0.1379], ["As", 0.1151, 0.625, 0.1379], ["As", 0.385, 0.875, 0.1379], ["As", 0.6151, 0.125, 0.1379], ["As", 0.885, 0.375, 0.1379], ["As", 0.6151, 0.625, 0.1379], ["As", 0.885, 0.875, 0.1379], ["Ga", 0.0021, 0.0005, 0.0915], ["In", 0.2525, 0.2463, 0.0954], ["Ga", 0.9998, 0.5012, 0.0907], ["In", 0.2538, 0.7478, 0.0911], ["Ga", 0.5009, 0.9986, 0.0922], ["In", 0.7452, 0.2581, 0.0908], ["Ga", 0.5124, 0.4975, 0.0894], ["In", 0.7484, 0.7432, 0.0865], ["As", 0.1323, 0.3778, 0.0503], ["As", 0.3884, 0.1299, 0.0496], ["As", 0.1271, 0.8833, 0.045], ["As", 0.3965, 0.6257, 0.0464], ["As", 0.6369, 0.3866, 0.0367], ["As", 0.8852, 0.1324, 0.0476], ["As", 0.5992, 0.8756, 0.0415], ["As", 0.8777, 0.6001, 0.0391], ["Ga", 0.0264, 0.2423, 0.0079], ["In", 0.246, 0.0339, 0.999], ["Ga", 0.9806, 0.7631, 0.0126], ["In", 0.2831, 0.4863, 0.0006], ["Ga", 0.4957, 0.2626, 0.004], ["In", 0.7456, 0.0063, 0.0042], ["Ga", 0.4751, 0.7543, 0.9919], ["In", 0.814, 0.4167, 0.9679], ["O", 0.2282, 0.3022, 0.8087], ["Hf", 0.895, 0.2942, 0.8377], ["Hf", 0.5519, 0.8031, 0.8983], ["O", 0.3361, 0.7758, 0.9619], ["Hf", 0.5107, 0.6149, 0.5478], ["Hf", 0.9468, 0.9178, 0.9392], ["Hf", 0.2912, 0.6089, 0.6221], ["O", 0.6143, 0.4957, 0.6429], ["O", 0.581, 0.7309, 0.9516], ["O", 0.2305, 0.1195, 0.8612], ["O", 0.6456, 0.1414, 0.8928], ["O", 0.782, 0.2494, 0.9479], ["Si", 0.4415, 0.2999, 0.6928], ["O", 0.0704, 0.5628, 0.7295], ["O", 0.6954, 0.0081, 0.5553], ["O", 0.7585, 0.2251, 0.5237], ["Hf", 0.7854, 0.931, 0.7569], ["Hf", 0.7104, 0.8403, 0.5618], ["Si", 0.3106, 0.6868, 0.9245], ["O", 0.9774, 0.1945, 0.5547], ["O", 0.4095, 0.2576, 0.8868], ["Si", 0.7715, 0.1491, 0.9145], ["Hf", 0.1506, 0.4003, 0.8515], ["Hf", 0.7293, 0.4078, 0.6793], ["O", 0.4565, 0.6497, 0.6095], ["O", 0.3128, 0.4714, 0.8647], ["Hf", 0.5723, 0.3389, 0.6029], ["Hf", 0.2975, 0.6382, 0.8363], ["Hf", 0.4349, 0.5892, 0.7292], ["O", 0.401, 0.3618, 0.9734], ["O", 0.8542, 0.1429, 0.8723], ["O", 0.9073, 0.6389, 0.8482], ["O", 0.8045, 0.0288, 0.9398], ["O", 0.044, 0.9183, 0.639], ["O", 0.8362, 0.5674, 0.9276], ["O", 0.5489, 0.8152, 0.5378], ["Hf", 0.0631, 0.9443, 0.7014], ["O", 0.5791, 0.5067, 0.7391], ["O", 0.5431, 0.7217, 0.7576], ["O", 0.0454, 0.7504, 0.7874], ["O", 0.7067, 0.2943, 0.6369], ["O", 0.8998, 0.8168, 0.8945], ["Hf", 0.6969, 0.6221, 0.7609], ["Si", 0.1502, 0.8392, 0.7885], ["O", 0.9173, 0.9883, 0.7252], ["O", 0.1619, 0.0097, 0.5676], ["O", 0.9465, 0.7783, 0.6932], ["O", 0.0411, 0.7591, 0.511], ["O", 0.3848, 0.176, 0.7003], ["Hf", 0.9237, 0.6101, 0.6991], ["O", 0.4464, 0.3211, 0.6424], ["O", 0.9012, 0.8526, 0.5697], ["O", 0.8826, 0.8854, 0.9962], ["Si", 0.6561, 0.1305, 0.5367], ["Si", 0.414, 0.8535, 0.5334], ["Hf", 0.787, 0.8067, 0.8466], ["O", 0.1482, 0.4874, 0.6436], ["O", 0.5156, 0.7288, 0.6833], ["O", 0.1341, 0.325, 0.7247], ["O", 0.7407, 0.8093, 0.6254], ["O", 0.29, 0.519, 0.5695], ["O", 0.4714, 0.0673, 0.8489], ["O", 0.3067, 0.6017, 0.6862], ["O", 0.3537, 0.7299, 0.5207], ["Hf", 0.9857, 0.4856, 0.6125], ["Hf", 0.4151, 0.4144, 0.9117], ["Hf", 0.1569, 0.1623, 0.913], ["O", 0.6705, 0.8715, 0.7155], ["Hf", 0.6352, 0.3537, 0.772], ["O", 0.9961, 0.1683, 0.7978], ["O", 0.3495, 0.5612, 0.9418], ["O", 0.7568, 0.7728, 0.7852], ["O", 0.1258, 0.5274, 0.9706], ["Hf", 0.3203, 0.0302, 0.7185], ["O", 0.9897, 0.3448, 0.9618], ["O", 0.7702, 0.3702, 0.7374], ["O", 0.5459, 0.1548, 0.9682], ["O", 0.6823, 0.5061, 0.8095], ["O", 0.8175, 0.3919, 0.8765], ["O", 0.7419, 0.6166, 0.693], ["O", 0.6751, 0.6891, 0.8698], ["Si", 0.544, 0.8229, 0.721], ["O", 0.9513, 0.6457, 0.6268], ["O", 0.0482, 0.2587, 0.8716], ["O", 0.6627, 0.9052, 0.8632], ["O", 0.9015, 0.4551, 0.6678], ["O", 0.2562, 0.9634, 0.6658], ["O", 0.9997, 0.4148, 0.813], ["O", 0.8462, 0.432, 0.5847], ["Hf", 0.6266, 0.1212, 0.8284], ["O", 0.8655, 0.5894, 0.7573], ["Hf", 0.192, 0.467, 0.7031], ["O", 0.7364, 0.257, 0.8113], ["O", 0.5694, 0.3064, 0.7127], ["O", 0.1512, 0.5606, 0.8237], ["Hf", 0.9781, 0.6468, 0.9081], ["O", 0.3551, 0.4339, 0.487], ["O", 0.3033, 0.0921, 0.9406], ["O", 0.5729, 0.4615, 0.8985], ["O", 0.0205, 0.7607, 0.9547], ["O", 0.2588, 0.785, 0.8111], ["O", 0.6094, 0.1084, 0.4877], ["O", 0.2019, 0.2609, 0.519], ["Hf", 0.2225, 0.9072, 0.6101], ["O", 0.5189, 0.242, 0.8013], ["Hf", 0.4698, 0.1011, 0.9174], ["Hf", 0.8991, 0.3339, 0.5399], ["O", 0.4024, 0.9489, 0.4975], ["Hf", 0.2154, 0.436, 0.5249], ["O", 0.0456, 0.487, 0.8981], ["O", 0.1808, 0.8758, 0.7403], ["O", 0.3666, 0.4079, 0.7131], ["O", 0.0426, 0.0241, 0.9033], ["O", 0.6583, 0.6665, 0.5754], ["Si", 0.0896, 0.4251, 0.941], ["O", 0.871, 0.9437, 0.8174], ["O", 0.1997, 0.7394, 0.612], ["O", 0.5719, 0.1994, 0.5665], ["Hf", 0.9997, 0.59, 0.7971], ["O", 0.1306, 0.5446, 0.4863], ["O", 0.0555, 0.4221, 0.5586], ["O", 0.6786, 0.0374, 0.7797], ["O", 0.4465, 0.9169, 0.7259], ["O", 0.1249, 0.1023, 0.4665], ["O", 0.2906, 0.109, 0.7752], ["O", 0.3672, 0.8946, 0.5781], ["O", 0.9696, 0.9732, 0.5033], ["Hf", 0.7125, 0.5218, 0.8743], ["Hf", 0.1399, 0.2025, 0.765], ["O", 0.192, 0.3418, 0.9231], ["O", 0.1053, 0.1361, 0.9771], ["O", 0.5412, 0.4576, 0.5597], ["Si", 0.9399, 0.8445, 0.5203], ["O", 0.5749, 0.6021, 0.4869], ["O", 0.1951, 0.6825, 0.8967], ["O", 0.9052, 0.3931, 0.4826], ["O", 0.8044, 0.8035, 0.507], ["O", 0.1089, 0.9527, 0.8127], ["O", 0.4047, 0.7103, 0.884], ["O", 0.1394, 0.089, 0.7175], ["Hf", 0.1008, 0.1159, 0.5291], ["Hf", 0.9147, 0.809, 0.6314], ["Hf", 0.9936, 0.0418, 0.84], ["O", 0.4937, 0.9392, 0.9247], ["Hf", 0.6224, 0.6621, 0.639], ["Hf", 0.3587, 0.1834, 0.8279], ["O", 0.3608, 0.5816, 0.7816]]}, "definitions": "The barrier for holes is the channel's valence edge less the insulator's, and that for electrons is the insulator's conduction edge less the channel's. By our own rule, the glass's valence edge passes over one filled level for every 20 anions, which in oxides usually puts it 0.2 to 0.7 eV under the highest, and with nitrogen can put it further. Its conduction edge passes over up to as many empty levels that are spread over fewer than ten atoms.", "run_times": ["r²SCAN and HSE06 on the channel's crystal in our DFT code (8 atoms): 279 s on 16 vCPUs (AMD EPYC).", "melt, quench and vibrations of the glass with PET-MAD, 6 runs (105 atoms): 2,193 to 2,435 s each on 4 vCPUs (AMD EPYC).", "r²SCAN relaxation of the glass in our DFT code, 6 runs (105 atoms): 224 to 977 s each on 16 vCPUs (AMD EPYC, Intel Xeon).", "levels of the glass in our DFT code, once with HSE06 and twice with dielectric-dependent PBE0, 6 runs (105 atoms): 405 to 776 s each on 16 vCPUs (AMD EPYC, Intel Xeon).", "melt and quench of the insulator on the channel with PET-MAD, 10 runs (235 atoms): 498 to 1,116 s each on 16 vCPUs (AMD EPYC, Intel Xeon).", "r²SCAN relaxation of the stack in our DFT code, 10 runs (235 atoms): 388 to 716 s each on 16 vCPUs (Intel Xeon)."]}